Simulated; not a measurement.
{"formula": "Ti2Rh", "space_group": "Cmcm", "property": "relaxed structure and formation energy", "method": {"name": "r²SCAN", "program": "dft", "known_error": "On alloys and other crystals with few anions or none in our tests, it missed measured formation enthalpies by 0.05 eV per atom and volumes by 1.5% on average. Its competing phases and elements may have used any of our builds. Put on one zero, their energies agreed within 0.13 meV per atom in nine of ten, but about one magnetic run in fifty ended in another state."}, "notes": ["A learned potential took the relaxation's first steps, and DFT finished it. No distortion of lower symmetry was looked for, except any that an order of spins or orbitals brings, so the crystal may be unstable against one.", "The hull is built from a list of measured and predicted phases of these elements, in the same method. Most of those were relaxed by a learned potential and then loosely by DFT, which in a few left the potential's cell as it was.", "In our tests the cohesive energies of 22 transition metals missed by 0.4 eV per atom on average, and a compound carries its elements' errors in proportion.", "The states at the Fermi level are averaged over about 0.1 eV.", "A label such as Ti1 counts that element's sites, in the structure's order.", "The formation energy is relative to ω-Ti (lower in r²SCAN than its usual form) and fcc Rh."], "caution": "Some of these results are doubtful; see the notes after them.", "structure": {"cell": {"a": 3.139, "b": 13.386, "c": 4.354}, "sites": [["Ti", "4c", 0, 0.0823, 0.25], ["Ti", "4c", 0, 0.7572, 0.25], ["Rh", "4c", 0, 0.4199, 0.25]], "relaxed_in": "r²SCAN", "before_relaxation": {"source": "a calculated one from the Open Quantum Materials Database", "space_group": "Cmcm", "cell": {"a": 3.101, "b": 13.39, "c": 4.39}, "sites": [["Ti", "4c", 0, 0.0828, 0.25], ["Ti", "4c", 0, 0.7556, 0.25], ["Rh", "4c", 0, 0.419, 0.25]]}}, "values": {"formation_energy_eV_per_atom": -0.621, "energy_above_hull_meV_per_atom": 46, "cohesive_energy_eV_per_atom": 5.56, "band_gap_eV": 0.0, "states_at_fermi_level_per_eV_per_atom": 0.77, "unenhanced_sommerfeld_coefficient_mJ_per_K2_per_mol_of_atoms": 1.81, "density_g_per_cm3": 7.21, "volume_Å3_per_atom": 15.24, "magnetic_order": "ferromagnetic", "kind_of_order_is_decided_in_this_method": false, "net_moment_μB_per_formula_unit": 0.28, "dimensions_of_bonding": 3, "is_polar": false, "nearest_neighbours_Å": {"Ti–Rh": 2.68}, "neighbours": {"Ti1": "6 Rh at 2.68 Å and 8 Ti at 2.82 to 3.14 Å", "Ti2": "4 Rh (2 at 2.68 and 2 at 3.22 Å) and 10 Ti at 2.69 to 3.14 Å", "Rh": "10 Ti (8 at 2.68 and 2 at 3.22 Å) and 4 Rh (2 at 3.06 and 2 at 3.14 Å)"}, "lowest_mixture_of_other_formulas": [{"formula": "Ti5Rh3", "space_group": "P4/mmm", "share_of_atoms": 0.667, "formation_energy_eV_per_atom": -0.692, "structure_is_from": "Alexandria"}, {"formula": "Ti3Rh", "space_group": "Immm", "share_of_atoms": 0.333, "formation_energy_eV_per_atom": -0.476, "structure_is_by_analogy": true}], "energy_above_that_mixture_meV_per_atom": 0}, "measured": ["Measured on Ti2Rh (phase not stated): Sommerfeld coefficient 1.58 mJ/(K²·mol of atoms) (low-temperature specific heat).", "Measured on Ti2Rh (phase not stated): band gap 0 eV (a metal, no gap).", "Measured on Ti2Rh (phase not stated): density 6.76 g/cm³."], "notes_on_the_results": {"notes": ["The crystal lies 46 meV per atom above another structure of this formula, one from the Materials Project in space group I4/mmm. That structure has a formation energy of −0.667 eV per atom and 15.2 Å³ per atom, and is listed with 3 atoms in its primitive cell. On its own mesh of k-points, that structure's gap is zero in r²SCAN. The Materials Project or the COD lists a sample in that space group.", "The magnetic order is undecided, since the lowest states are too close to rank with confidence. DFT often gives a metal weak moments that the real one lacks, so this one's may not be real."]}, "run_times": {"relaxation_and_ground_state": ["The learned potential PET-MAD, first guess at the structure, which DFT may not use (6 atoms): 12 s on 4 vCPUs (Intel Xeon).", "r²SCAN single point, 23 runs: from 9 s (6 atoms, 360 k-points, light settings) to 43 s (12 atoms, 200 k-points, spin-polarised, light settings) on 4 vCPUs (Intel Xeon), summing to 9.8 min.", "r²SCAN single point, 10 runs (12 atoms, spin-polarised): from 11 s (200 k-points, light settings) to 80 s (192 k-points, light settings) on 16 vCPUs, summing to 5.0 min.", "r²SCAN relaxation (6 atoms, 450 k-points, 7 steps): 25 s on 4 vCPUs (Intel Xeon).", "r²SCAN relaxation, 7 runs: from 9 s (6 atoms, 972 k-points, 5 steps) to 71 s (12 atoms, 486 k-points, spin-polarised, 5 steps) on 16 vCPUs, summing to 4.3 min.", "r²SCAN single point with band energies (6 atoms, 960 k-points, bands at 375 k-points, spin-polarised): 18 s on 16 vCPUs (Intel Xeon).", "Together these used 3.3 vCPU-hours."]}}